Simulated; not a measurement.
{"formula": "AuNpN", "space_group": "P4/nmm", "property": "Bader charges", "method": {"name": "r²SCAN, with Bader's analysis of the density", "program": "our DFT code", "known_error": "In our tests on over 100 crystals, our DFT code's and VASP's mean charges of an element differed by 0.01 e in the median, and by about 0.3 e at most, in perchlorates, where our DFT code's match a calculation with all the electrons."}, "notes": ["A Bader charge is not an oxidation state: in a salt it's usually smaller, and in an alloy it also counts how the atoms share the space.", "Our own script averages the atoms' charges, and gives any maximum of the density on a bond between two like atoms of a non-metal or metalloid to those atoms.", "Electrons between the atoms, as in an electride, count as an atom's unless the density has a maximum there.", "The values leave out spin–orbit coupling.", "The remaining notes are on the crystal's structure and ground state.", "A partly filled 5f shell has several states in r²SCAN, and a calculation can end in one that is up to 0.1 eV per atom above the lowest, with another gap and another ranking of the magnetic orders. In our tests, r²SCAN's volumes for metals with moments on uranium, plutonium or americium ran from 6% too small to 15% too large.", "The ground state's moments on neptunium are the spins alone, without the orbital moments that spin–orbit coupling brings. The real moments on neptunium, and their order, may be quite different, and in many such metals they vanish.", "DFT can miss strong correlation in the 5f bands of neptunium, so the real states at the Fermi level may be quite different.", "r²SCAN can give a metal moments that are too large, or that the real one lacks, and can choose the wrong order."], "values": {"mean_charges_e": {"Au": -0.59, "Np": 2.05, "N": -1.46}, "mean_basin_volumes_Å3": {"Au": 25.1, "Np": 17.7, "N": 11.7}}, "structure": {"origin_choice": 2, "cell": {"a": 3.903, "c": 7.151}, "sites": [["Au", "2c", 0.25, 0.25, 0.4167], ["Np", "2c", 0.25, 0.25, 0.8458], ["N", "2a", 0.75, 0.25, 0]], "relaxed_in": "r²SCAN", "starting_structure": "a calculated one from the Alexandria database"}, "ground_state": {"method": "r²SCAN", "program": "our DFT code", "energy_above_hull_meV_per_atom": 0, "magnetic_order": "ferromagnetic"}, "run_times": {"this_property": ["Our DFT code, r²SCAN single point with Bader charges (6 atoms, 810 k-points, spin-polarised): 40 s on 4 vCPUs (AMD EPYC)."]}}